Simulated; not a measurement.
{"formula": "ErTl", "space_group": "Pm-3m", "property": "orbital make-up of the electronic states", "method": {"name": "r²SCAN, with Löwdin's projections of the states", "program": "our DFT code", "known_error": "In our tests on 61 crystals, our DFT code and VASP agreed within 0.05 eV on a centre and 1 point on a share nine times in ten, but another choice of orbitals often changes a share by 10 to 60% of itself, and typically moves a centre by 0.1 eV, or by 0.3 for an early metal's d and 0.7 for a metal's p."}, "notes": ["Our DFT code projects the states on free atoms' orbitals, made orthogonal by Löwdin's method, and our own script averages over energy, so counts and shares are approximate.", "A shell's centre is the mean energy of the middle 80% of its filled states, over all its element's atoms, and its marks are the means around their 10% and 90% points. Its count includes its share of the bonds, so a formally empty shell has one too.", "Energies are from the Fermi level, and states are counted down to −17 eV. A shell may have gaps between its marks, so its centre is a mean and needn't be a level. Weight in a distant band can pull a mark far out, and the centre too.", "Densities of states are of both spins, and are converged to about 5%, except beside narrow peaks and in dips. Those at the Fermi level are averaged over about 0.1 eV, so beside a steep edge they take in its tail.", "The rest of the states lies in shells that aren't named, such as most elements' outer s, or in no orbital, as between the atoms. Most metals' empty p shells aren't projected on, so their neighbours' counts and shares take in part of that weight.", "The d shell of Er is wide enough to take in part of the neighbours' states, so its weight in the filled states and at the Fermi level can be too high.", "These states are calculated without spin–orbit coupling, which would split Tl 6p.", "The remaining notes are on the crystal's structure and ground state.", "A real form can lie above another if it is made at high pressure or temperature. DFT can also misrank two forms, as r²SCAN puts rutile above anatase, and hcp Co above bcc.", "Er is calculated as trivalent, with its 4f electrons held in the core, so their moment and levels are left out. Its PAW file is pslibrary's, regenerated with an added f projector that was set by agreement with VASP.", "The ground state's values with spin–orbit coupling are our DFT code's without it, plus the changes that VASP finds in r²SCAN, since our DFT code can't add it with our PAW files that hold 4f electrons in the core."], "structure": {"cell": {"a": 3.737}, "sites": [["Er", "1a", 0, 0, 0], ["Tl", "1b", 0.5, 0.5, 0.5]], "relaxed_in": "r²SCAN", "starting_structure": "a calculated one from the Materials Project"}, "values": {"filled_shells": {"Er 5d": {"electrons_per_atom": 2.0, "centre_eV": -2.3, "lower_mark_eV": -7.6, "upper_mark_eV": -0.2}, "Tl 6s": {"electrons_per_atom": 1.3, "centre_eV": -7.15, "lower_mark_eV": -8.6, "upper_mark_eV": -3.8}, "Tl 6p": {"electrons_per_atom": 2.2, "centre_eV": -2.31, "lower_mark_eV": -6.1, "upper_mark_eV": -0.6}}, "states_at_the_fermi_level_per_eV_per_atom": 0.73, "mean_states_per_eV_per_atom_in_ranges_from_the_fermi_level": {"−1.5 to 0 eV": 0.55, "−0.3 to 0 eV": 0.7, "0 to 0.3 eV": 0.53, "0 to 1.5 eV": 0.97}, "shares_at_the_fermi_level_percent": {"Er 5d": 72, "Tl 6p": 19, "Tl 6s": 4, "the rest": 5}, "states_at_the_fermi_level_per_eV_per_atom_of_its_element": {"Er 5d": 1.04, "Tl 6s": 0.059, "Tl 6p": 0.28}}, "ground_state": {"method": "r²SCAN", "program": "our DFT code", "energy_above_hull_meV_per_atom": 20, "magnetic_order_without_4f_moments": "none"}, "notes_on_the_results": {"notes": ["Within 1.5 eV of the Fermi level the density of states, per eV and atom and averaged over about 0.1 eV, is highest (1.75) at +0.80 eV. Within 1.5 eV of the Fermi level it is lowest (0.37) at +0.30 eV.", "The remaining notes are on the crystal's structure and ground state.", "The crystal's relaxation began in space group P4/mmm with 2 atoms in the primitive cell, and ended within 0.03 Å of the higher symmetry of space group Pm-3m.", "The crystal lies 20 meV per atom above another structure of this formula, one built by analogy with a form of ErGa, in space group Cmcm."]}, "run_times": {"this_property": ["Our DFT code, r²SCAN single point with density of states (2 atoms, 10×10×10 k-mesh, 18×18×18 k-mesh for the density of states): 17 s on 4 vCPUs (AMD EPYC)."]}}